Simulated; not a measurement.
{"step": "N–H + H on an anion → bare N + H₂, in a cell of charge +1", "site": "a dangling bond on N, backed by two Si", "place": "5.2 Å into the amorphous Si₃N₄ from interface 1, the metal face, (0001), of Al₀.₂₅Ga₀.₇₅N under Si₃N₄", "stack": "Si₃N₄ on the polar faces of Al₀.₂₅Ga₀.₇₅N", "series": ["the step X–H + H on an anion → bare X + H₂, in a cell of charge +1 (X is the site's own atom), at the dangling bonds in a stack of Si₃N₄ on the polar faces of Al₀.₂₅Ga₀.₇₅N"], "model": "The clean cell has 292 atoms and is 11.5 × 11.5 Å in the plane. It repeats 12 Å of Al₀.₂₅Ga₀.₇₅N and 11 Å of amorphous Si₃N₄, with no vacuum. In the plane the Al₀.₂₅Ga₀.₇₅N has r²SCAN's lattice constant of GaN (a = 3.184 Å). About a quarter of each plane's cations are Al, at random, but its band edges are an ordered alloy's. The film is one small network of about 3.0 g/cm³, which stands in for the glass. 10% of its atoms are H, which its band edges and permittivity leave out. Interface 1 has ten Ga–N and three Al–N bonds to the film. Interface 2 has seven N–Si bonds to the film, with three threefold N atoms left unbonded to it. Both faces' bonding was chosen by counting electrons, to fill every bond and to offset the crystal's polarisation. In r²SCAN the highest filled level, which lies mostly on N in the film, is 0.5 eV over the channel's valence edge. The cell has one twofold N atom, five fourfold N atoms and one fivefold Si atom. The cell has the bonds of a model of Si₃N₄ on the polar faces of GaN. That is one of 48 networks that were annealed by switching bonds under a model of springs, with 21 H atoms on chosen sorts of site. The learned potential PET-MAD relaxed the lowest, and r²SCAN chose among eight for a low energy, a clean gap, a small field in the channel and a usual density. The cell was aged until 47 anneals and pushes with PET-MAD proposed nothing that r²SCAN put 0.01 eV lower. r²SCAN then relaxed its atoms and its period. A real interface has many local structures, and this is only one.", "method": "Plane-wave PAW DFT in our DFT code, with waves that fade out about a cutoff of 510 eV and end at 561, the one k-point (¼, ¼, ¼) and 0.01 eV of Gaussian smearing. A model of springs sketched routes for this step, with its possible partners and the sides from which they meet. PET-MAD and another learned potential followed those, and proposed 4 routes. The meta-GGA r²SCAN took a single point at each one's top, and relaxed the ends of each, with all atoms free in a fixed lattice. It ran a climbing-image nudged elastic band of five inner images on 3 of them, and the one with about the lowest top is given, with a preference for the named bonds and for low ends. The screened hybrid HSE06 then relaxed that route's ends and band again. The values in the double range-separated hybrid HISS are single points on HSE06's structures. A charge's periodic images are removed by this study's own solution of Komsa and Pasquarello's model for layered dielectrics. A band edge is the bulk's in the same functional, lined up by the potential in its layer. Every functional's start, top and end were solved with a search for lower electronic states. This is one step at one site of one model, and another mechanism can be lower. The energies have no vibrations, tunnelling or temperature.", "known_errors": "Against 10 measured activation energies of H₂'s reaction with dangling bonds and of the H's loss, with zero-point terms, HSE06 was 0.35 eV off on average (16% of their size). That missed our marks, but beat predicting no change between like cases. The others' mean misses were: HISS 0.36 eV (17%), r²SCAN 0.39 eV (18%). At the Si and Ge of a channel, its barriers counted from H₂ in the gas were on average 0.33 eV too low (21%), and its energies to free an H atom 0.48 eV too high (18%). Some of the measured barriers count from H₂ dissolved in the oxide, which could move that first error by 0.1 eV (6%) either way. Those are all in Si, SiGe, SiC or SiO₂, and no other material's, passivant's or step's energy was checked. This stack's HSE06 barrier for holes from Al₀.₂₅Ga₀.₇₅N into amorphous Si₃N₄, at its (0001) face, is 0.83 eV (19% of the latter layer's calculated gap) under one laboratory's measurement. This stack's HSE06 barrier for electrons from Al₀.₂₅Ga₀.₇₅N into amorphous Si₃N₄, at its (0001) face, is 0.70 eV (94%) over one laboratory's measurement. At the nitride's K centre (a dangling bond on Si with three N behind it), HSE06 had the neutral's spin on that Si, as measured, at 6 of 6 sites, and the measured negative U at 2 of 6 sites (with no value at 1). The mean of its two levels was 1.22 eV too low (27% of the gap). This is no independent check. In 162 cases drawn at random, a wider search from another seed found a top over 0.1 eV lower in r²SCAN for 11, by up to 1.05 eV (65% of its barrier). In 124 cases, VASP's r²SCAN barrier on the same structures differed by 0.01 eV on average (0.9%). A site alone was relaxed once from the clean stack's structure, with no search for lower forms. ", "notes": ["In HSE06 and r²SCAN the step between the relaxed ends differs from its name, as H160–Si201 also breaks and N177–N241 also forms.", "The two paths differ in whether Ga137–H160 changes, so some of the functionals' spread may come from that.", "In HSE06 and HISS the start has spin or a change of bonds elsewhere in the stack. Its energy then depends on this thin cell, so no barrier or reaction energy uses it.", "In HSE06 and HISS the top has spin or a change of bonds elsewhere in the stack. Its energy then depends on this thin cell, so no barrier or reaction energy uses it.", "In r²SCAN the top is lower with more unpaired spins than the path had, and has that state's energy, without a relaxation of its own."], "conventions": "The reaction energy is the end's less the start's. Each is this route's own local minimum, with the reactants or the products side by side, and their lowest form can lie well under it. Atoms keep their numbers in the clean stack, but for added ones and the site's own H, which follow those, and z runs across the layers. Each near atom is given in one periodic image, so a bond may cross the cell's edge. An IAO charge is an atom's charge in our DFT code's intrinsic atomic orbitals. This thin cell's gap is wider than the bulk's, so it can hold a carrier on atoms that it would leave in a thick layer.", "bonds_in_HSE06": {"broken": ["H160–Si201", "N177–H293", "N278–H294"], "formed": ["Ga137–H160", "N177–N241", "Si201–N278", "H293–H294"]}, "barrier_eV": {"r²SCAN": 5.0}, "reverse_barrier_eV": {"r²SCAN": 1.31}, "reaction_energy_eV": {"r²SCAN": 3.7}, "eV over the neutral dangling bond alone, H₂ in the gas and a hole at the valence edge of Al₀.₂₅Ga₀.₇₅N": {"start": {"r²SCAN": -4.57}, "top": {"r²SCAN": 0.44}, "end": {"HSE06": -1.63, "HISS": -2.07, "r²SCAN": -0.87}}, "paths": {"HSE06": {"distance_along_it_angstrom": [0.0, 1.11, 2.23, 3.34, 4.25, 5.56, 6.58], "uncorrected_energy_eV": [0.0, 0.22, 2.16, 4.65, 5.31, 3.88, 3.7], "lengths_angstrom": {"Ga137–H160": [1.97, 1.96, 1.98, 2.17, 2.34, 2.34, 1.59], "H160–Si201": [1.54, 1.55, 1.62, 1.6, 1.57, 1.58, 2.58], "N177–N241": [2.84, 2.9, 2.4, 1.5, 1.5, 1.5, 1.5], "N177–H293": [1.01, 1.02, 1.2, 2.33, 2.48, 2.8, 2.81], "Si201–N278": [2.85, 2.66, 2.13, 2.06, 2.02, 1.82, 1.72], "N278–H294": [1.02, 1.01, 1.02, 1.02, 1.17, 2.24, 2.21], "H293–H294": [1.77, 2.01, 2.01, 2.01, 1.26, 0.75, 0.74]}}, "r²SCAN": {"note": "These energies are of the electronic state that the band followed. With the atoms unmoved, the search for lower states lowered the top by 0.37 eV. Only the start, top and end were searched.", "distance_along_it_angstrom": [0.0, 0.88, 1.9, 2.83, 3.94, 4.71, 5.08], "uncorrected_energy_eV": [0.0, 0.18, 1.1, 5.35, 3.97, 3.68, 3.65], "lengths_angstrom": {"H160–Si201": [1.55, 1.57, 1.86, 1.98, 2.25, 2.57, 2.59], "N177–N241": [2.86, 2.91, 2.88, 2.77, 1.63, 1.53, 1.53], "N177–H293": [1.02, 1.01, 1.02, 1.75, 2.33, 2.63, 2.82], "Si201–N278": [2.85, 2.59, 2.05, 1.83, 1.73, 1.71, 1.71], "N278–H294": [1.02, 1.01, 1.08, 2.03, 2.3, 2.29, 2.22], "H293–H294": [1.77, 1.73, 1.48, 0.78, 0.74, 0.74, 0.74]}}}, "hydrogen's_vibrations_in_r²SCAN": {"moving_atoms_with_all_others_held": ["H160", "H293", "H294"], "harmonic_modes_per_cm": {"start": [593, 833, 904, 971, 982, 1223, 1819, 3309, 3354], "top": ["690i", 253, 471, 730, 757, 818, 865, 1410, 3484], "end": [182, 386, 498, 568, 622, 646, 696, 1812, 4373]}, "zero_point_energy_to_add_eV": {"barrier": {"H": -0.322, "D": -0.228}, "reverse_barrier": {"H": -0.062, "D": -0.044}, "reaction_energy": {"H": -0.261, "D": -0.184}}}, "rates": {"about": "Estimates as (kT/h) exp(−barrier/kT), with any zero-point term above, and with no entropy or tunnelling. They are for atoms that already lie as at that end, so the supply of a reactant isn't in them. A barrier under 0.15 eV has none, nor has a path with no top between its ends, or an end that is held or that lies over a dip. The isotope ratio is from the harmonic partition functions of the modes above. An error of 0.1 eV is a factor of 18 at 125 °C, and of 6 at 400 °C.", "forward at 125 °C": {"log10_per_second": {"r²SCAN": -46.3}, "rate_over_that_with_D_for_every_moving_H": 11.3}, "forward at 400 °C": {"log10_per_second": {"r²SCAN": -21.9}, "rate_over_that_with_D_for_every_moving_H": 3.7}, "reverse at 125 °C": {"log10_per_second": {"r²SCAN": -2.9}, "rate_over_that_with_D_for_every_moving_H": 2.3}, "reverse at 400 °C": {"log10_per_second": {"r²SCAN": 3.8}, "rate_over_that_with_D_for_every_moving_H": 1.9}}, "electrons_in_HSE06": {"gap of Al₀.₂₅Ga₀.₇₅N, eV": 3.72, "start": {"iao_charges": {"H293": 0.3, "H294": 0.31, "N177": -1.0, "N278": -1.07}}, "top": {"iao_charges": {"H293": -0.41, "H294": 0.26, "N177": -0.71, "N278": -0.98}}, "end": {"iao_charges": {"H293": -0.03, "H294": 0.02, "N177": -0.71, "N278": -1.15}}}, "ends_in_HSE06": {"start": [{"atom": "H293", "bonds_angstrom": {"N177": 1.014}}, {"atom": "H294", "bonds_angstrom": {"N278": 1.018}}, {"atom": "N177", "bonds_angstrom": {"H293": 1.014, "Si191": 1.676, "Si223": 1.795}, "bond_angles_degrees": [106.4, 109.3, 142.6]}, {"atom": "N278", "bonds_angstrom": {"H294": 1.018, "Si231": 1.727, "Si215": 1.75}, "bond_angles_degrees": [91.1, 108.1, 112.8]}], "end": [{"atom": "H293", "bonds_angstrom": {"H294": 0.745}}, {"atom": "H294", "bonds_angstrom": {"H293": 0.745}}, {"atom": "N177", "bonds_angstrom": {"N241": 1.505, "Si191": 1.721, "Si223": 1.876}, "bond_angles_degrees": [105.3, 117.9, 135.2]}, {"atom": "N278", "bonds_angstrom": {"Si231": 1.702, "Si201": 1.716, "Si215": 1.795}, "bond_angles_degrees": [86.1, 90.7, 133.1]}]}, "near_atoms_in_HSE06_angstrom": {"start": {"H294": [0.44, -0.57, 0.0], "N278": [0.19, -0.44, -0.98], "H293": [-1.08, 0.21, 0.49], "Si231": [1.64, -0.11, -1.86], "H180": [1.27, 0.37, 2.74], "N177": [-1.77, 0.49, 1.17], "N270": [-0.58, -1.7, 1.61], "Si215": [-0.02, -1.95, -1.83], "N280": [2.83, 0.03, -0.65], "Si201": [-2.4, -0.51, -2.15], "N241": [-2.84, -1.42, -0.64], "Si223": [-1.53, -0.55, 2.61], "Si217": [-1.74, -2.46, 0.37], "H158": [-0.91, 1.35, -2.37], "N169": [1.86, 2.48, -0.81], "N289": [-0.44, -3.1, -0.66], "Si191": [-2.89, 1.5, 0.43], "N155": [1.61, -1.81, -2.63], "N272": [-1.25, -1.53, -2.91], "N266": [1.58, 1.11, -3.03], "H170": [1.67, 3.25, -0.19], "N235": [-0.98, 0.66, 3.8], "N257": [0.97, 2.61, 2.81], "N281": [-4.01, 0.86, -0.74], "H160": [-3.66, -0.63, -3.03], "Si203": [-4.42, -0.67, -0.2], "N283": [-3.93, 2.17, 1.63], "N250": [-3.55, 0.45, 3.55], "Ga137": [-3.93, -0.87, -4.96]}, "top, those over 0.1 Å from the start": {"H294": [0.0, 0.0, 0.0], "N278": [-0.11, -0.35, -1.11], "H293": [0.14, 0.44, 1.17], "Si231": [1.48, -0.06, -1.85], "H180": [1.35, 0.34, 1.99], "N177": [-2.27, -0.04, 0.88], "N270": [-0.5, -1.83, 1.64], "N280": [2.7, 0.03, -0.63], "Si201": [-1.91, -0.35, -2.03], "N241": [-2.6, -1.07, -0.16], "Si223": [-1.41, -0.58, 2.44], "Si217": [-1.62, -2.54, 0.51], "H158": [-0.81, 1.72, -2.43], "Si191": [-2.97, 1.44, 0.37], "N272": [-1.24, -1.69, -2.9], "N235": [-1.1, 0.72, 3.57], "N281": [-4.13, 0.89, -0.74], "H160": [-3.32, -0.51, -2.7], "Si203": [-4.57, -0.59, -0.15], "N250": [-3.7, 0.51, 3.66]}, "end, those over 0.1 Å from the start": {"H294": [0.1, 0.9, 0.56], "N278": [-0.02, -0.4, -1.23], "H293": [0.16, 1.47, 1.03], "Si231": [1.52, -0.09, -1.87], "H180": [1.4, 0.31, 2.06], "N177": [-2.23, 0.0, 0.9], "N270": [-0.49, -1.73, 1.67], "Si215": [0.02, -2.07, -1.89], "N280": [2.72, 0.03, -0.63], "Si201": [-1.6, -0.3, -1.88], "N241": [-2.51, -1.0, -0.19], "Si223": [-1.56, -0.65, 2.52], "Si217": [-1.56, -2.49, 0.48], "H158": [-0.82, 1.71, -2.46], "N289": [-0.34, -3.12, -0.61], "Si191": [-2.98, 1.46, 0.37], "N272": [-1.37, -1.72, -2.86], "N235": [-1.08, 0.7, 3.54], "N281": [-4.12, 0.9, -0.76], "H160": [-3.84, -0.72, -3.1], "Si203": [-4.57, -0.57, -0.19], "N250": [-3.65, 0.46, 3.6], "Ga137": [-3.96, -0.86, -4.68]}}, "other_routes_in_r²SCAN": ["Its top lies 0.12 eV under the given one's, and in it H160–Si201 also breaks.", "Its top lies 0.00 eV over the given one's, and in it H160–Si201 also breaks."], "run_times": ["r²SCAN relaxation in our DFT code (292 atoms): 58 s on 16 vCPUs (AMD EPYC).", "r²SCAN single point with a search for lower states in our DFT code, 6 runs (291 to 293 atoms): 137 to 3,355 s each on 16 vCPUs (AMD EPYC, Intel Xeon).", "sketches of the reaction's routes from a model of springs: 3 s on 2 vCPUs (AMD EPYC).", "searches for saddles and their ends with a learned potential, and not DFT (293 atoms): 234 s on one shared H100.", "r²SCAN single point in our DFT code, 4 runs (293 atoms): 104 to 258 s each on 16 vCPUs (AMD EPYC, Intel Xeon, Intel Xeon 6975P-C).", "r²SCAN relaxation of a reaction's end in our DFT code, 9 runs (291 to 293 atoms): 81 to 287 s each on 16 vCPUs (AMD EPYC, AMD EPYC 9755, AMD EPYC 9R45, Intel Xeon, Intel Xeon 6975P-C).", "search of the reaction's routes with the learned potential PET-MAD (293 atoms): 1,586 s on 16 vCPUs (AMD EPYC).", "r²SCAN elastic band in our DFT code, 3 runs (293 atoms): 2,861 to 3,259 s each on 16 vCPUs (AMD EPYC 9755, Intel Xeon 6975P-C).", "HSE06 relaxation in our DFT code (292 atoms): 342 s on 16 vCPUs (AMD EPYC).", "HSE06 single point with a search for lower states in our DFT code (292 atoms): 37 s on one H200.", "HSE06 relaxation of a reaction's end in our DFT code, 2 runs (293 atoms): 374 to 506 s each on 16 vCPUs (Intel Xeon).", "HSE06 elastic band in our DFT code (293 atoms): 13,878 s on 32 vCPUs (Intel Xeon).", "HSE06 single point with a search for lower states in our DFT code, 5 runs (291 to 293 atoms): 35 to 51 s each on one H100.", "HSE06 relaxation of a reaction's end in our DFT code (291 atoms): 824 s on 32 vCPUs (AMD EPYC 9755).", "HISS single point with a search for lower states in our DFT code, 5 runs (291 to 293 atoms): 50 to 66 s each on one H100.", "HISS single point with a search for lower states in our DFT code (292 atoms): 59 s on one H200.", "r²SCAN displacements of hydrogen in our DFT code, 3 runs (293 atoms): 618 to 814 s each on 16 vCPUs (AMD EPYC, Intel Xeon)."]}